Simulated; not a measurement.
{"step": "CHCHC* → CHC* + CH*", "face": "Ir(111)", "about": "Part of a network of reactions for the thermal atomic layer deposition of Ir on itself. The slab was cut from the crystal at rev-vdW-DF2's lattice (a = 3.859 Å), and is 11.1 Å thick, with its lowest 67% of atoms held. In rev-vdW-DF2's tests of this slab with Cl, CO and an adatom, a finer k-mesh than the energies' moved an energy of adsorption by up to 0.02 eV (1.0%), a wider cell (where the site was the same) by 0.05 eV (2.3%), and more held layers by 0.06 eV (2.9%), where the percentages are of those energies' mean size.", "method": "Plane-wave PAW DFT in our DFT code. rev-vdW-DF2 made the structures and vibrations, from starts that learned potentials proposed, and r²SCAN+rVV10, optB88-vdW and RPBE are single points on those structures. optB88-vdW is close kin to rev-vdW-DF2, so their agreement shows little, and RPBE has no dispersion, so it binds large fragments too weakly. A star marks what is adsorbed. Each fragment is alone in its cell on a clean face, where a film that grows is crowded and rough. Energies are electronic, with no zero-point energy unless they say so. The slab is Ir96, with its lowest 64 atoms held, in a cell of 1.03 nm² by 27.5 Å, with a dipole correction. Its k-mesh is 2×2 shifted for structures and 3×3 shifted for energies, which are extrapolated from a Gaussian smearing of 0.2 eV. Each energy had a search for lower electronic states. rev-vdW-DF2's also tested for a magnet, and the other methods have spin only where it found one. Wavenumbers are with the slab held still, so by the reduced mass the stretch of a bond to one of its atoms is too low, by up to about half where that atom is much the lighter. Reactants and products are each at their lowest found, and apart, from runs that aren't among those timed here. Atoms count as bonded within 1.22 times the sum of their covalent radii plus 0.1 Å, and hollows of different stacking aren't told apart.", "search": "The learned potential PET-MAD began 18 scans and 40 guesses with the bonds half made, and refined the lowest, which it also tried at 24 other places. Another learned potential climbed from 32 copies of the lowest tops. DFT tried 3 of the lowest paths, and a lower one may exist. Moves between sites and conformers are taken to be faster than the step. One calculator jumped between all these structures, which is the likely cause of any warning on its trajectory's energy.", "known_errors": ["Against 15 barriers of small molecules on Ru, Rh, Ir and NiAl, derived from measurements (three are those of functionals that match molecular beams, one of them RPBE), the mean absolute error was 0.41 eV (46% of the mean size) in rev-vdW-DF2, 0.50 (55%) in r²SCAN+rVV10, 0.35 (39%) in optB88-vdW and 0.16 (18%) in RPBE. On average rev-vdW-DF2 put the 7 from the gas 0.56 eV (77%) too low, the 5 splittings on the surface 0.29 eV (31%) too low and the 3 recombinations 0.28 eV (22%) too high. In rev-vdW-DF2, 29 differences between them of over 0.2 eV (0.87 on average) were 58% off, and 86% had the right sign. So rev-vdW-DF2 missed our pass mark (0.2 eV and 25%, with differences under 50% off and 85% right in sign). RPBE met it. Trends between faces are barely tested. No measured case had a halogen, a precursor or a large ligand, or was on Mo or a silicide.", "A random 162 steps were searched again on PET-MAD alone, about three times as hard and from another seed. In rev-vdW-DF2 its top was over 0.1 eV lower (about 14% of a typical barrier) in 24, and that much higher in 11. Only 10 of the lower ones were converged saddles that lead to the products, and those were at most 0.5 eV lower.", "As a test of the program alone, VASP made r²SCAN+rVV10 single points on the same structures for 1099 steps of smaller fragments without spin. Its barriers differed from our DFT code's by a mean 0.004 eV (0.6% of their mean size), and by at most 0.03."], "outcome": "The top is a saddle that was converged on DFT's forces, with a negative curvature along its mode. DFT relaxations from its two sides gave the structures before and after it. Those could stop at 0.05 eV/Å, so either may be a shelf and no true minimum.", "top_above_the_reactants_eV": {"rev-vdW-DF2": 1.27, "r²SCAN+rVV10": 1.32, "optB88-vdW": 1.3, "RPBE": 1.29, "range": "0.05 eV, 4% of their mean size (0.05 eV without RPBE)"}, "reaction_energy_eV": {"rev-vdW-DF2": 0.0, "r²SCAN+rVV10": -0.08, "optB88-vdW": 0.05, "RPBE": 0.01, "range": "0.13 eV, of values near zero (0.13 eV without RPBE)", "signs": "differ"}, "rates": {"about": "By transition-state theory, at kT/h over the highest in free energy of the top and the two sides, with no tunnelling, diffusion or count of equivalent paths. Where two fragments meet, a constant is per site, and is to be multiplied by both coverages. The adsorbate's atoms vibrate harmonically on a rigid slab, with imaginary modes and those under 50 cm⁻¹ raised to that, which understates the entropy of what is loosely bound.", "°C": [200, 300, 400], "forward": {"rev-vdW-DF2_zero_point_change_to_the_top_eV": -0.12, "rev-vdW-DF2_prefactor_over_the_top_at_300_°C_per_s": "1.2e+13", "log10_rate_constant_per_s": {"rev-vdW-DF2": [0.6, 2.9, 4.5], "r²SCAN+rVV10": [0.2, 2.5, 4.1], "optB88-vdW": [0.4, 2.7, 4.3], "RPBE": [0.5, 2.8, 4.4], "range": [0.4, 0.4, 0.4], "range_without_RPBE": [0.4, 0.4, 0.4]}}, "backward": {"rev-vdW-DF2_zero_point_change_to_the_top_eV": -0.03, "rev-vdW-DF2_prefactor_over_the_top_at_300_°C_per_s": "5.4e+12", "log10_rate_constant_per_s": {"rev-vdW-DF2": [-0.5, 1.8, 3.4], "r²SCAN+rVV10": [-1.9, 0.7, 2.5], "optB88-vdW": [-0.3, 2.0, 3.6], "RPBE": [-0.6, 1.8, 3.4], "range": [1.6, 1.3, 1.1], "range_without_RPBE": [1.6, 1.3, 1.1]}}}, "in_rev-vdW-DF2": {"apart": {"CHCHC*": "C to 3 Ir; C to 1 Ir; C to 2 Ir", "CH*": "C to 3 Ir", "CHC*": "C to 3 Ir; C to 2 Ir"}, "along_the_path": {"before": {"eV_against_the_top_on_the_structures_mesh": -1.2, "parting_C2–C4_Å": 1.44, "bonded": "C to 3 Ir; C to 1 Ir; C to 2 Ir"}, "top": {"eV_against_the_top_on_the_structures_mesh": 0.0, "parting_C2–C4_Å": 2.0, "bonded": "C to 3 Ir (×2); C to 1 Ir"}, "after": {"eV_against_the_top_on_the_structures_mesh": -1.04, "parting_C2–C4_Å": 3.14, "bonded": "C to 3 Ir (×2); C to 2 Ir"}}, "at_the_top": {"bonds_to_the_slab_Å": {"C1–Ir(s)": [1.99, 2.06, 2.21], "C2–Ir(s)": [2.05], "C4–Ir(s)": [1.99, 2.13, 2.13]}, "own_bonds_Å": {"C1–C2": 1.37, "C2–H3": 1.09, "C4–H5": 1.1}, "bader_charge_e": -0.63, "bader_charges_e": {"C1": -0.33, "C2": -0.15, "H3": 0.13, "C4": -0.4, "H5": 0.12}, "work_function_eV": {"clean": 5.75, "with_it": 5.11}, "d_band_centre_of_the_bonded_atoms_when_clean_eV": -2.13, "largest_move_of_a_slab_atom_Å": 0.18, "wavenumbers_cm-1": "525i 281 324 396 431 487 503 548 640 662 869 962 1294 3011 3124", "structure_Å": "C1 0.00 0.00 1.38; C2 -1.04 0.57 2.07; H3 -1.57 0.37 2.99; C4 -1.43 2.43 1.43; H5 -1.69 2.72 2.46; Ir(s) 1.29 0.76 0.07; Ir(s) -0.13 -1.62 0.11; Ir(s) -1.65 0.77 0.12; Ir(s) -0.14 3.17 0.10; Ir(s) -2.91 3.17 0.09"}}, "run_times": ["a search for a fragment's poses with the learned potential PET-MAD (101 atoms): 145 s on 16 vCPUs (AMD EPYC).", "a search for a step's saddles with the learned potential PET-MAD (101 atoms): 693 s on 16 vCPUs (AMD EPYC).", "rev-vdW-DF2 search for a saddle and its ends in our DFT code, with the learned potential PET-MAD choosing the steps, 2 runs (101 atoms): 443 to 690 s each on 16 vCPUs (AMD EPYC).", "rev-vdW-DF2 relaxation of a slab in our DFT code (96 atoms): 58 s on 16 vCPUs (AMD EPYC).", "rev-vdW-DF2 single point on a slab in our DFT code, with a search for lower electronic states, 3 runs (96 to 101 atoms): 30 to 649 s each on 16 vCPUs (AMD EPYC).", "r²SCAN+rVV10 single point on a slab in our DFT code, with a search for lower electronic states, 2 runs (96 to 101 atoms): 188 to 206 s each on 16 vCPUs (AMD EPYC).", "optB88-vdW single point on a slab in our DFT code, with a search for lower electronic states, 2 runs (96 to 101 atoms): 52 to 75 s each on 16 vCPUs (AMD EPYC).", "RPBE single point on a slab in our DFT code, with a search for lower electronic states, 2 runs (96 to 101 atoms): 39 to 53 s each on 16 vCPUs (AMD EPYC).", "searches for saddles and their ends with a learned potential, and not DFT (101 atoms): 17 s on one shared H100.", "rev-vdW-DF2 force constants of an adsorbate by finite differences in our DFT code (101 atoms): 576 s on 16 vCPUs (AMD EPYC)."]}